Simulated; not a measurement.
{"formula": "Sc2Rh3Ir3", "space_group": "Pmmm", "property": "relaxed structure and formation energy", "method": {"name": "r²SCAN", "program": "dft", "known_error": "On alloys and other crystals with few anions or none in our tests, it missed measured formation enthalpies by 0.05 eV per atom and volumes by 1.5% on average. Its competing phases and elements may have used any of our builds. Put on one zero, their energies agreed within 0.13 meV per atom in nine of ten, but about one magnetic run in fifty ended in another state."}, "notes": ["A learned potential took the relaxation's first steps, and DFT finished it. No distortion of lower symmetry was looked for, except any that an order of spins or orbitals brings, so the crystal may be unstable against one.", "The values with spin–orbit coupling rest on a further run, with no atom moved. All the others leave it out.", "The hull is built from a list of measured and predicted phases of these elements, in the same method. Most of those were relaxed by a learned potential and then loosely by DFT, which in a few left the potential's cell as it was.", "In our tests the cohesive energies of 22 transition metals missed by 0.4 eV per atom on average, and a compound carries its elements' errors in proportion.", "The states at the Fermi level are averaged over about 0.1 eV.", "A label such as Rh1 counts that element's sites, in the structure's order.", "The formation energy is relative to hcp Sc (ferromagnetic in r²SCAN, unlike the real metal; the moments lower that metal by about 40 meV per Sc atom), fcc Rh and fcc Ir.", "Our list of phases has no other structure of this formula, so none was compared."], "structure": {"cell": {"a": 3.9, "b": 3.937, "c": 7.771}, "sites": [["Sc", "2q", 0, 0, 0.2487], ["Rh", "1b", 0.5, 0, 0], ["Rh", "1d", 0.5, 0, 0.5], ["Rh", "1e", 0, 0.5, 0], ["Ir", "1g", 0, 0.5, 0.5], ["Ir", "2t", 0.5, 0.5, 0.2509]], "relaxed_in": "r²SCAN", "before_relaxation": {"source": "a calculated one from the Alexandria database", "space_group": "Pmmm", "cell": {"a": 3.927, "b": 3.986, "c": 7.807}, "sites": [["Sc", "2q", 0, 0, 0.249], ["Rh", "1b", 0.5, 0, 0], ["Rh", "1d", 0.5, 0, 0.5], ["Rh", "1e", 0, 0.5, 0], ["Ir", "1g", 0, 0.5, 0.5], ["Ir", "2t", 0.5, 0.5, 0.251]]}}, "values": {"formation_energy_eV_per_atom": -0.656, "energy_above_hull_meV_per_atom": 6, "cohesive_energy_eV_per_atom": 6.37, "band_gap_eV": 0.0, "states_at_fermi_level_per_eV_per_atom": 0.98, "unenhanced_sommerfeld_coefficient_mJ_per_K2_per_mol_of_atoms": 2.3, "density_g_per_cm3": 13.57, "volume_Å3_per_atom": 14.91, "magnetic_order": "none", "formation_energy_with_spin_orbit_eV_per_atom": -0.655, "band_gap_with_spin_orbit_eV": 0.0, "states_at_fermi_level_with_spin_orbit_per_eV_per_atom": 1.0, "dimensions_of_bonding": 3, "is_polar": false, "nearest_neighbours_Å": {"Ir–Ir": 2.75, "Sc–Rh": 2.75, "Rh–Ir": 2.76}, "neighbours": {"Sc": "6 Rh (2 at 2.75 and 4 at 2.76 Å) and 6 Ir at 2.77 Å [cuboctahedron]", "Rh1": "4 Sc at 2.75 Å, 4 Rh at 2.77 Å and 4 Ir at 2.77 Å [cuboctahedron]", "Rh2": "4 Sc at 2.76 Å and 8 Ir (4 at 2.76 and 4 at 2.77 Å) [cuboctahedron]", "Rh3": "4 Ir at 2.76 Å, 4 Sc at 2.76 Å and 4 Rh at 2.77 Å [cuboctahedron]", "Ir1": "4 Ir at 2.75 Å, 4 Rh at 2.77 Å and 4 Sc at 2.77 Å [cuboctahedron]", "Ir2": "2 Ir at 2.75 Å, 6 Rh (4 at 2.76 and 2 at 2.77 Å) and 4 Sc at 2.77 Å [cuboctahedron]"}, "shortest_distances_of_other_pairs_Å": {"Sc–Sc": 3.87}, "lowest_mixture_of_other_formulas": [{"formula": "ScIr2", "space_group": "P6_3/mmc", "share_of_atoms": 0.462, "formation_energy_eV_per_atom": -0.848, "structure_is_from": "OQMD"}, {"formula": "ScRh6Ir", "space_group": "Fm-3m", "share_of_atoms": 0.308, "formation_energy_eV_per_atom": -0.389, "structure_is_from": "OQMD"}, {"formula": "Sc2Rh5Ir", "space_group": "Pbam", "share_of_atoms": 0.231, "formation_energy_eV_per_atom": -0.653, "structure_is_from": "Alexandria"}], "energy_above_that_mixture_meV_per_atom": 6}, "notes_on_the_results": {"notes": ["The ScIr₂ in the mixture lies 37 meV per atom below a measured form, which is in space group Fd-3m (COD 2310175).", "The relaxed crystal is itself among the listed phases, one from Alexandria.", "No lower state came from starting with parallel or opposed spins."]}, "run_times": {"relaxation_and_ground_state": ["The learned potential PET-MAD, first guess at the structure, which DFT may not use (8 atoms): 15 s on 4 vCPUs (AMD EPYC).", "r²SCAN single point, 19 runs (8 atoms): from 6 s (294 k-points, light settings) to 40 s (294 k-points, spin-polarised, light settings) on 4 vCPUs, summing to 5.0 min.", "r²SCAN single point, 4 runs (16 atoms, spin-polarised, light settings): from 10 s to 13 s (both of those: 160 k-points) on 16 vCPUs (AMD EPYC), summing to 47 s.", "r²SCAN relaxation, 2 runs (8 atoms): 8 s (294 k-points, 5 steps) and 17 s (800 k-points, 4 steps) on 16 vCPUs (AMD EPYC).", "r²SCAN single point with band energies (8 atoms, 392 k-points, bands at 330 k-points): 9 s on 16 vCPUs (AMD EPYC).", "r²SCAN single point with density of states (8 atoms, 144 k-points, 1,152-point k-mesh for the density of states): 28 s on 4 vCPUs (Intel Xeon).", "r²SCAN+SOC single point with density of states (8 atoms, 144 k-points, 1,152-point k-mesh for the density of states): 16 s on 16 vCPUs (AMD EPYC).", "Together these used 49 vCPU-minutes."]}}